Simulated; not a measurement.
{"formula": "Mn2Au4Zn3", "space_group": "C2/m", "property": "relaxed structure and formation energy", "method": {"name": "r²SCAN", "program": "our DFT code", "known_error": "On magnetic metals in our tests, it missed measured formation enthalpies by 0.08 eV per atom and volumes by 2% on average. Its competing phases and elements may have used any of our builds. Put on one zero, their energies agreed within 0.13 meV per atom in nine of ten, but about one magnetic run in fifty ended in another state."}, "notes": ["A learned potential took the relaxation's first steps, and DFT finished it. No distortion of lower symmetry was looked for, except any that an order of spins or orbitals brings, so the crystal may be unstable against one.", "The values with spin–orbit coupling rest on a further run, with no atom moved and the spins started along c. All the others leave it out. In our tests on six compounds, our DFT code and VASP differed by 0.01 eV per atom on average in the coupling's effect on the formation energy.", "The hull is built from a list of measured and predicted phases of these elements, in the same method. Most of those were relaxed by a learned potential and then loosely by DFT, which in a few left the potential's cell as it was.", "In our tests the cohesive energies of 22 transition metals missed by 0.4 eV per atom on average, and a compound carries its elements' errors in proportion.", "The states at the Fermi level are averaged over about 0.1 eV.", "A label such as Au1 counts that element's sites, in the structure's order.", "The formation energy is relative to antiferromagnetic δ-Mn (lower in r²SCAN than its usual form), fcc Au and hcp Zn.", "Our list of phases has no other structure of this formula, so none was compared.", "r²SCAN can give a metal moments that are too large, or that the real one lacks, and can choose the wrong order."], "caution": "Some of these results are doubtful; see the notes after them.", "structure": {"cell": {"a": 8.537, "b": 4.094, "c": 8.427, "beta": 103.94}, "sites": [["Mn", "4i", 0.3158, 0, 0.7778], ["Au", "4i", 0.0289, 0, 0.3389], ["Au", "4i", 0.3476, 0, 0.1114], ["Zn", "2a", 0, 0, 0], ["Zn", "4i", 0.3441, 0, 0.44]], "relaxed_in": "r²SCAN", "before_relaxation": {"source": "a calculated one from the Alexandria database", "space_group": "P-1", "cell": {"a": 4.108, "b": 4.764, "c": 8.524, "alpha": 76.43, "beta": 89.47, "gamma": 64.84}, "sites": [["Mn", "2i", 0.319, 0.3665, 0.7757], ["Au", "2i", 0.0234, 0.9479, 0.3375], ["Au", "2i", 0.3437, 0.3104, 0.1108], ["Zn", "1a", 0, 0, 0], ["Zn", "2i", 0.3426, 0.314, 0.4388]]}}, "values": {"formation_energy_eV_per_atom": -0.234, "energy_above_hull_meV_per_atom": 36, "cohesive_energy_eV_per_atom": 2.96, "band_gap_eV": 0.0, "states_at_fermi_level_per_eV_per_atom": 0.38, "unenhanced_sommerfeld_coefficient_mJ_per_K2_per_mol_of_atoms": 0.9, "density_g_per_cm3": 12.71, "volume_Å3_per_atom": 15.88, "magnetic_order": "antiferromagnetic", "kind_of_order_is_decided_in_this_method": false, "net_moment_μB_per_formula_unit": 0.0, "formation_energy_with_spin_orbit_eV_per_atom": -0.25, "band_gap_with_spin_orbit_eV": 0.0, "states_at_fermi_level_with_spin_orbit_per_eV_per_atom": 0.38, "dimensions_of_bonding": 3, "is_polar": false, "nearest_neighbours_Å": {"Zn–Zn": 2.61, "Au–Zn": 2.62, "Mn–Au": 2.75}, "neighbours": {"Mn": "7 Au at 2.75 to 2.87 Å and 5 Zn (2 at 2.87, 1 at 2.91 and 2 at 2.96 Å) [cuboctahedron]", "Au1": "6 Zn at 2.62 to 2.84 Å, 3 Mn (2 at 2.75 and 1 at 2.87 Å) and 3 Au (1 at 2.87 and 2 at 2.97 Å) [cuboctahedron]", "Au2": "4 Zn (2 at 2.71, 1 at 2.78 and 1 at 2.89 Å), 4 Mn (3 at 2.76 and 1 at 2.80 Å) and 4 Au (2 at 2.97 and 2 at 3.00 Å) [cuboctahedron]", "Zn1": "8 Au (4 at 2.71, 2 at 2.81 and 2 at 2.89 Å) and 4 Mn at 2.96 Å [cuboctahedron]", "Zn2": "3 Zn (1 at 2.61 and 2 at 2.93 Å), 6 Au at 2.62 to 2.84 Å and 3 Mn (2 at 2.87 and 1 at 2.91 Å) [cuboctahedron]"}, "lowest_mixture_of_other_formulas": [{"formula": "Au2Zn3", "space_group": "Cmcm", "share_of_atoms": 0.556, "formation_energy_eV_per_atom": -0.211, "structure_is_from": "Alexandria"}, {"formula": "MnAu", "space_group": "P4/mmm", "share_of_atoms": 0.444, "formation_energy_eV_per_atom": -0.345, "structure_is_from": "the Materials Project"}], "energy_above_that_mixture_meV_per_atom": 36}, "notes_on_the_results": {"notes": ["The crystal's relaxation began in space group P-1 with 9 atoms in the primitive cell, and ended within 0.03 Å of the higher symmetry of space group C2/m.", "The magnetic order is undecided, since the lowest states are too close to rank with confidence."]}, "run_times": {"relaxation_and_ground_state": ["The learned potential PET-OMat, first guess at the structure, which DFT may not use (9 atoms): 10 s on 4 vCPUs (AMD EPYC).", "Our DFT code, r²SCAN single point (9 atoms, 80 k-points, spin-polarised): 23 s on 4 vCPUs (AMD EPYC).", "Our DFT code, r²SCAN single point, 19 runs (spin-polarised, light settings): from 15 s (9 atoms, 360 k-points) to 39 s (18 atoms, 200 k-points) on 16 vCPUs, summing to 9.2 min.", "Our DFT code, r²SCAN relaxation, 4 runs (spin-polarised): from 66 s (9 atoms, 660 k-points, 5 steps) to 1.9 min (18 atoms, 396 k-points, 6 steps) on 16 vCPUs (AMD EPYC), summing to 5.8 min.", "Our DFT code, r²SCAN single point with band energies (18 atoms, 396 k-points, bands at 388 k-points, spin-polarised): 2.1 min on 16 vCPUs (AMD EPYC).", "Our DFT code, r²SCAN single point with density of states (18 atoms, 70 k-points, 560-point k-mesh for the density of states, spin-polarised): 75 s on 16 vCPUs (AMD EPYC).", "Our DFT code, r²SCAN+SOC single point with density of states (18 atoms, 70 k-points, 560-point k-mesh for the density of states): 3.6 min on 16 vCPUs (AMD EPYC).", "Together these used 5.9 vCPU-hours."]}}